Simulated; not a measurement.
{"formula": "La2Hf2O7", "space_group": "Fd-3m", "property": "the electronic and static permittivities, Born charges and optical vibrations at Γ", "method": {"name": "the dielectric response, starting from the crystal as relaxed in revPBE", "program": "our DFT code", "run_in": "revPBE", "as_run": ["Our DFT code calculated the response to a field and the vibrations at Γ by perturbation theory in revPBE, for the relaxed crystal."], "by_quantity": ["birefringence: revPBE, of the electrons alone, at long wavelengths; in size", "refractive index: revPBE, of the electrons alone, at long wavelengths"], "in_general": "Perturbation theory gives the electronic permittivity and, except in most magnets, the Born charges. Where it can't take the ground state's functional, another stands in. Harmonic vibrations give the ions' part. Against measurements, r²SCAN's electronic permittivity was typically 5% off (HSE06's 2%), at worst 31% high or 66% low, and the top frequency 3%. Across 120 crystals, r²SCAN's static permittivity was typically 4% off below 20, and 21% above. Our DFT code gives the electrons' response and force constants. A repeat uses VASP. Our own scripts take slopes where runs give only forces or Berry phases, impose symmetry and sum rules, find the modes, and apply Gonze and Lee's formulas."}, "notes": ["Our DFT code calculated the response to a field and the vibrations at Γ by perturbation theory in revPBE, for the relaxed crystal."], "structure": {"origin_choice": 2, "cell": {"a": 10.893}, "sites": [["La", "16c", 0, 0, 0], ["Hf", "16d", 0.5, 0.5, 0.5], ["O", "8a", 0.125, 0.125, 0.125], ["O", "48f", 0.42, 0.125, 0.125]], "relaxed_in": "revPBE", "starting_structure": "a calculated one from the Materials Project"}, "values": {"electronic_permittivity": 4.59, "static_permittivity": 36.7, "refractive_index": 2.142, "birefringence": 0, "lowest_optical_vibration_at_Γ_in_cm⁻¹": 27, "highest_vibration_at_Γ_without_the_longitudinal_shift_in_cm⁻¹": 717, "highest_vibration_at_Γ_with_the_longitudinal_shift_in_cm⁻¹": 717}, "notes_on_the_results": {"notes": ["Electronic permittivity ε∞, with the ions held: 4.59. Well below the gap and above the vibrations, the mean gives a refractive index of 2.142.", "Born charges in e, as means over directions: La +4.12, Hf +5.46 (principal values +4.74, +5.82 and +5.82), O1 −2.80, O2 −2.73 (principal values −3.82, −2.43 and −1.93).", "Static permittivity, with the ions free and the cell held: 36.7. Of the 32.1 that the ions add to the mean, 10.6 comes from the vibration at 264 cm⁻¹ (kinetic energy 53% O, 34% Hf and 14% La), 7.01 from that at 73 cm⁻¹ (52% La and 42% Hf) and 6.92 from that at 123 cm⁻¹ (80% La and 14% O). The polar vibrations' mean frequency, weighted by what each adds and taken over inverse squares, is 121 cm⁻¹.", "Optical vibrations at Γ, without the longitudinal shift, run from 27 to 717 cm⁻¹, and number 63. The lowest one's kinetic energy is 99% La, and the highest one's 100% O. With the field that a long polar wave brings, the polar vibrations reach 610 cm⁻¹ at most, so the highest frequency is still the 717 of one that isn't polar."]}, "run_times": {"this_calculation": ["Our DFT code, revPBE DFPT Γ-point phonons, permittivity and Born charges with their ground state (22 atoms, 3×3×3 k-mesh, further k-points of its own for the field's response): 25 s on 16 vCPUs (AMD EPYC)."]}}